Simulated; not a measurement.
{"formula": "TaMnCo4", "space_group": "F-43m", "property": "magnetic moments under pressure", "method": {"name": "r²SCAN, from cells of slightly less and more volume with the shape and atoms relaxed, at 0 K", "program": "dft", "known_error": "In our tests of r²SCAN on three strongly magnetic metals, the net moment's fall with pressure was within 12% of the measured one in two of them, but three times too small in YFe₂, and in 29 crystals whose d ln m/d ln V was 1 or more, another meta-GGA found no magnetic order in half, and typically differed by a factor of two in the rest."}, "notes": ["The values leave out spin–orbit coupling.", "The remaining notes are on the crystal's structure and ground state.", "r²SCAN puts the magnetic metals Cr, Fe and Co too low in energy beside many of their compounds, so one that has been made can seem unstable, most of all where that element is among its competing phases.", "r²SCAN can give a metal moments that are too large, or that the real one lacks, and can choose the wrong order."], "values": {"log_moment_slope_with_log_volume": 0.95, "hydrostatic_bulk_modulus_GPa": 201}, "structure": {"cell": {"a": 6.657}, "sites": [["Ta", "4a", 0, 0, 0], ["Mn", "4c", 0.25, 0.25, 0.25], ["Co", "16e", 0.6246, 0.6246, 0.6246]], "relaxed_in": "r²SCAN", "starting_structure": "a calculated one from the Alexandria database"}, "ground_state": {"method": "r²SCAN", "program": "dft", "energy_above_hull_meV_per_atom": 36, "magnetic_order": "ferromagnetic"}, "notes_on_the_results": {"notes": ["With 2% less and more volume (steps of 0.02 in ln V), and the shape and atoms relaxed, in the same magnetic order, the pressure changes by +4.19 and −3.84 GPa, which is a bulk modulus of 201 GPa.", "The integral of the spin density's size, which is 1.95 μB per atom, changes by −1.92% when squeezed and by +1.87% when stretched, so d ln m/d ln V is 0.95. The net moment changes by −0.155 and +0.144 μB per formula unit."]}, "run_times": {"this_property": ["r²SCAN relaxation in a fixed cell, 3 runs (6 atoms, 11×11×11 k-mesh, spin-polarised): from 11 s (2 steps) to 12 s (3 steps) on 16 vCPUs (AMD EPYC), summing to 35 s."]}}